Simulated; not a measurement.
{"formula": "NbON", "space_group": "P2_1/c", "property": "point defect", "of": {"defect": "C on N's site"}, "method": {"name": "r²SCAN supercell at one k-point, searched from several starting structures in PBEsol, relaxed in VASP, given its energies by single points in our DFT code, corrected for its size, and set against HSE06's band edges", "program": "VASP 6.6.1 for the supercells' structures, with our DFT code for their energies, our DFT code for the band edges and the permittivity, and pydefect 0.10.1 for the correction", "known_error": "Twenty-four acceptors' levels were 0.26 eV from measured ones on average, and mostly too deep; formation energies were 0.5 eV off for Schottky and Frenkel pairs, nearly all in halides, and a like calculation of neutral oxygen vacancies was 0.8 eV off. All those tests but the oxygen vacancies' had VASP's energies for the supercells, and not our DFT code's. The cells weren't relaxed again in our DFT code, which would usually change the energies only slightly. A capture's relaxation and emission peak are more sensitive to that."}, "notes": ["Charges from +3 to −1 were calculated, in a supercell of 96 atoms whose images lie 10.4 Å apart. There, at one mean-value k-point, away from Γ, VASP relaxed 16 defect structures with PBEsol, and then, with r²SCAN, the best at each charge that the defect held. A relaxation stops, often at its first step in the second functional, once it is predicted to gain under 4 meV more in the first or 8 meV in the second, and that gain is counted. One that runs out of steps may have up to 50 meV left. The size correction (after Kumagai and Oba) uses a static permittivity of 22 to 40 by axis.", "No charge more positive than +3 was calculated, though it may reach one, so a level may be missing, and the formation energy too high. Only the nearest neighbours are listed, so longer bonds may be left out. In such a compound of Nb, HSE06's gap may be too wide as well as too narrow, and the levels' depths err with it. The edges' error also passes into the formation energies of charged states, and of those with a shallow or localised carrier.", "The remaining notes are on the crystal's structure and ground state.", "The gap in r²SCAN is typically 20 to 30% too narrow, by our tests."], "caution": "Some of these results are doubtful; see the notes after them.", "values": {"host_band_gap_eV": 2.76, "stable_charges": [3, -1], "further_charges_may_be_stable": true, "transition_levels": [{"charges": "+3/-1", "above_valence_band_eV": 1.42, "below_conduction_band_eV": 1.34}], "formation_energy_with_fermi_level_at_valence_band_top_eV": {"+3": null, "+2": 0.19, "+1": null, "0": 3.22, "-1": 4.32}, "formation_energy_with_fermi_level_in_mid_gap_eV": null, "growth_for_these_energies": {"chemical_potentials_from_elements_at_0_K_eV": {"C": 0.0, "N": -0.8}, "in_equilibrium_with": ["elemental C", "solid Nb₅N₆ from the Materials Project", "solid Nb₁₂O₂₉ from the Materials Project"]}, "capture_of_a_carrier": {"charge_before": 0, "captures": "electron", "zero_phonon_line_eV": 1.66, "relaxation_energy_eV": 0.38, "mean_phonon_energy_meV": 64, "huang_rhys_factor": null, "classical_barrier_to_nonradiative_capture_eV": null, "emission_peak_if_radiative_eV": 1.27, "emission_width_at_300_K_eV": 0.4}}, "structure": {"cell": {"a": 4.982, "b": 5.04, "c": 5.197, "beta": 99.72}, "sites": [["Nb", "4e", 0.2074, 0.0483, 0.2804], ["O", "4e", 0.4394, 0.1782, 0.6503], ["N", "4e", 0.0547, 0.7451, 0.5253]], "relaxed_in": "r²SCAN", "starting_structure": "a measured one from the Crystallography Open Database"}, "ground_state": {"method": "r²SCAN", "program": "our DFT code", "energy_above_hull_meV_per_atom": 0, "magnetic_order": "none"}, "notes_on_the_results": {"notes": ["Aligned by the mean electrostatic potential, HSE06's valence-band top lies 0.52 eV below r²SCAN's, and its conduction-band bottom 0.29 eV above r²SCAN's, whose gap is 1.95 eV with the supercell's settings. Unless it is said below, a deep level stays put while those edges move, so its depth changes by that edge's shift.", "The formation energies and levels are from single points in our DFT code with r²SCAN, at the same k-point, on the structures that VASP relaxed: the perfect cell's and the defect's at charges of +3, +2, +1, 0 and −1, and also as the trapped hole distorts it. The elements' energies are our DFT code's too, as the chemical potentials are. The structures, the spins, the orbitals that decide which states count and the relaxation that follows a capture are VASP's. So are r²SCAN's own gap and band edges above.", "The level (+3/−1) takes more than one electron at once, but a charge between may be stable, so a negative U isn't shown.", "At a charge of −1, it has 4 Nb at 2.04 to 2.15 Å, where N had 4 Nb at 2.04 to 2.20 Å. At a charge of +3, it has 1 N at 1.31 Å and 2 Nb at 2.07 to 2.11 Å, where N had 4 Nb at 2.04 to 2.20 Å (of which 2 Nb are now 2.72 to 3.06 Å away), and lies 0.9 Å off the site.", "By these energies the crystal can't form from N₂ and O₂ at 1000 K and 1 bar (−1.03 eV for N and −1.10 eV for O), so the growth that needs the least of those gases is taken, whether or not it is the best.", "At a charge of 0 the defect can capture an electron from the conduction-band bottom, which frees 1.66 eV. The atoms then move, by 1.0 amu^½ Å in mass-weighted distance, and give 0.38 eV to phonons, so the emission peaks at 1.27 eV. Of that relaxation, 0.13 eV is the correction for the cell's size, mostly for the ions' polarisation beyond it. The motion and its forces are only those within the cell. By the forces that set off that motion, the phonons' mean energy is 64 meV. That makes the band 0.37 eV wide at half its height in the cold, and 0.40 eV at 300 K. The classical barrier to capture and the Huang–Rhys factor are too sensitive to the small forces that were left on the initial structure to be given. Any error in HSE06's gap passes into these energies. This capture is at the level (0/−1), 1.10 eV above the valence-band top and 1.66 eV below the conduction-band bottom. That isn't among the levels above, since the state at a charge of 0 misses being stable by 0.32 eV where it comes nearest. In that state, with one unpaired electron and 44% of the atoms' spin on one C and one Nb, it has 4 Nb at 2.06 to 2.22 Å, where N had 4 Nb at 2.04 to 2.20 Å. Stiff modes rule the phonons' mean energy, so a Huang–Rhys factor made from it would be a lower bound. In our tests in GaN, this method's emission peaks were 0.15 to 0.9 eV too low.", "These numbers aren't settled, and are only for information. In mid-gap the formation energy came out at 2.78 eV.", "With the Fermi level near enough to the valence-band top its energy is below zero, so it would form until it had pushed the Fermi level back.", "With two or more holes, this defect may have a lower structure than the search found, since the atoms around it can then bond or move in more ways than were tried. So the values that this is likeliest to change aren't given, and the others are for the structures that were found."]}, "run_times": {"this_property": ["Our DFT code, r²SCAN single point, 8 runs: from 10 s (12 atoms, 80 k-points) to 75 s (96 atoms, 1 k-point, spin-polarised) on 4 vCPUs (Intel Xeon), summing to 6.5 min.", "Our DFT code, HSE06 single point with band energies (12 atoms, 80 k-points, bands at 5 k-points): 65 s on 16 vCPUs (AMD EPYC).", "Our DFT code, r²SCAN single point with band energies, 2 runs (12 atoms, 160 k-points): 11 s (bands at 4 k-points) and 14 s (bands at 18 k-points) on 4 vCPUs.", "Our DFT code, r²SCAN DFPT Γ-point phonons, permittivity and Born charges with their ground state (12 atoms, 120 k-points, further k-points of its own for the field's response): 26 s on 16 vCPUs (AMD EPYC).", "pydefect, finite-size charge corrections, 27 runs: 2 to 4 s each on 4 vCPUs, summing to 74 s.", "Its runs, timed or not, include those on the perfect crystal, and any on an element, but not those behind its hull of competing phases."]}}